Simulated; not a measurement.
{"formula": "CsErCdTe3", "space_group": "Cmcm", "property": "point defect", "of": {"defect": "N on Te's site", "site": ["Te", "8f", 0, 0.3762, 0.5435]}, "method": {"name": "HSE06 supercell at one k-point, with the atoms held where r²SCAN+rVV10 left them after a search in PBEsol, and corrected for its size", "program": "VASP 6.6.1, with our DFT code for the band gap and the permittivities, and pydefect 0.10.1 for the correction"}, "notes": ["Charges from +1 to −1 were calculated, in a supercell of 48 atoms whose images lie 10.7 Å apart. There, at one mean-value k-point, away from Γ, VASP relaxed eleven defect structures with PBEsol, and then, with r²SCAN+rVV10, the best at each charge that the defect held. A relaxation stops, often at its first step in the second functional, once it is predicted to gain under 4 meV more in the first or 8 meV in the second, and that gain is counted. One that runs out of steps may have up to 50 meV left. The size correction (after Kumagai and Oba) uses a static permittivity of 7.3 to 14.3 by axis. Of two sites it is on the one that is lowest at a charge of −1, by 0.00 eV in PBEsol. Its other charges were started only there, and on another site its levels may differ.", "The remaining notes are on the crystal's structure and ground state.", "Er is calculated as trivalent, with its 4f electrons held in the core, so their moment and levels are left out. Its PAW file is pslibrary's, regenerated with an added f projector that was set by agreement with VASP.", "The gap in r²SCAN+rVV10 is typically 20 to 30% too narrow, by our tests.", "With spin–orbit coupling a gap in r²SCAN+rVV10 is usually too narrow, so it needn't be nearer the real one than the gap without.", "The ground state's values with spin–orbit coupling are our DFT code's without it, plus the changes that VASP finds in r²SCAN, since our DFT code can't add it with our PAW files that hold 4f electrons in the core."], "caution": "Some of these results are doubtful; see the notes after them.", "values": {"host_band_gap_eV": 2.2, "stable_charges": [1, -1], "transition_levels": [{"charges": "+1/-1", "above_valence_band_eV": 0.4, "below_conduction_band_eV": 1.79}]}, "structure": {"cell": {"a": 4.465, "b": 16.732, "c": 11.707}, "sites": [["Cs", "4c", 0, 0.2511, 0.25], ["Er", "4a", 0, 0, 0], ["Cd", "4c", 0, 0.5416, 0.25], ["Te", "4c", 0, 0.9362, 0.25], ["Te", "8f", 0, 0.3762, 0.5435]], "relaxed_in": "r²SCAN+rVV10", "starting_structure": "a measured one from the Crystallography Open Database"}, "ground_state": {"method": "r²SCAN+rVV10", "program": "our DFT code", "energy_above_hull_meV_per_atom": 0, "magnetic_order_without_4f_moments": "none"}, "notes_on_the_results": {"notes": ["VASP then ran HSE06 on four of the defect's structures and on the perfect cell, with the atoms held. Those are the states that were stable in r²SCAN or might become so, and the hybrid hasn't tested any other charge. The valence-band top is the perfect cell's highest level, moved by r²SCAN's step from its k-point to the true top, and the gap of 2.2 eV is HSE06's by our DFT code. These values leave out spin–orbit coupling, which narrows the ground state's gap by 0.26 eV. The 4f electrons of Er are held in the core, so any band edge, level or trapping that they would bring is left out.", "As the Fermi level rises through the gap, the defect's charge goes from +1 to −1. (+1/−1) lies 0.40 eV above the valence-band top and 1.79 eV below the conduction-band bottom. It takes more than one electron at once (negative U), and there the charge 0 lies 0.35 eV higher.", "Counting from the valence-band top, the study from r²SCAN+rVV10's energies, in the same gap, has (+1/−1) at 0.28 eV.", "At a charge of −1, it has 2 Er at 2.11 Å and 1 Cd at 2.19 Å, where Te had 1 Cd at 2.78 Å and 2 Er at 3.09 Å, and lies 1.0 Å off the site. At a charge of +1, it has 1 Te at 2.18 Å, 2 Er at 2.27 Å and 1 Cd at 2.37 Å, where Te had 1 Cd at 2.78 Å and 2 Er at 3.09 Å, and lies 2.0 Å off the site.", "At a charge of +1 it has moved so far that it is really an interstitial beside a vacancy. Only the nearest neighbours are listed, so longer bonds may be left out.", "The remaining notes are on the crystal's structure and ground state.", "The ground state's band edges weren't searched for again with spin–orbit coupling, so its gap with that may be too wide."], "on_the_method": {"known_error": "Only two deep acceptors' levels were checked, which were 0.06 and 0.13 eV deeper than measured."}}, "run_times": {"this_property": ["Our DFT code, r²SCAN single point, 2 runs (12 atoms): 7 s (24 k-points) and 13 s (120 k-points) on 4 vCPUs (AMD EPYC).", "Our DFT code, r²SCAN single point with band energies (12 atoms, 24 k-points, bands at 48 k-points): 9 s on 16 vCPUs (AMD EPYC).", "Our DFT code, r²SCAN single point with band energies, 2 runs (12 atoms): 7 s (24 k-points, bands at 8 k-points) and 11 s (81 k-points, bands at 4 k-points) on 4 vCPUs (AMD EPYC).", "Our DFT code, HSE06 single point with band energies (12 atoms, 24 k-points, bands at 1 k-point): 2.1 min on 16 vCPUs (Intel Xeon).", "Our DFT code, r²SCAN DFPT Γ-point phonons, permittivity and Born charges with their ground state (12 atoms, 48 k-points, 256-point k-mesh for the field's response in a reduced basis): 13 min on 16 vCPUs (Intel Xeon).", "pydefect, finite-size charge corrections, 15 runs: 2 to 3 s each on 4 vCPUs (AMD EPYC), summing to 34 s.", "Its runs, timed or not, include those on the perfect crystal, and the semilocal search for the defect's structures."]}}